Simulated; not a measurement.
{"formula": "LiH2AsO4", "space_group": "Pna2_1", "property": "quasiparticle band gap", "method": {"name": "G₀W₀ from r²SCAN, without phonons or spin–orbit coupling, but for the values that name the coupling", "program": "dft", "known_error": "In our tests on 11 crystals to which it gave over 7 eV, G₀W₀ from r²SCAN missed the measured band gap by 0.45 eV on average and by up to 0.9, and was too wide in all five oxides and too narrow in three of four fluorides."}, "notes": ["For the gap with spin–orbit coupling, each band edge is moved as the coupling moves it in r²SCAN.", "Excitons absorb light below this gap: by some tens of meV in a covalent semiconductor, by up to several tenths of an eV in an oxide, and by 1 to 4 eV where molecular ions or separate groups, such as NO₂⁻ or VO₄³⁻, hold them.", "The DFT code gives the quasiparticle levels, and our own scripts extrapolate them in plane waves and k-points and interpolate them onto a denser mesh of k-points.", "Coordinates of k are in the reciprocal axes of the conventional cell."], "caution": "Some of these results are doubtful; see the notes after them.", "structure": {"cell": {"a": 6.401, "b": 7.711, "c": 7.308}, "sites": [["Li", "4a", 0.0182, 0.2148, 0], ["H", "4a", 0.016, 0.8786, 0.0574], ["H", "4a", 0.0168, 0.3633, 0.3276], ["As", "4a", 0.1976, 0.5799, 0.1739], ["O", "4a", 0.0596, 0.0114, 0.5971], ["O", "4a", 0.0785, 0.3808, 0.2001], ["O", "4a", 0.0778, 0.691, 0.0097], ["O", "4a", 0.2191, 0.6864, 0.3694]], "relaxed_in": "r²SCAN", "starting_structure": "a measured one from the Crystallography Open Database"}, "values": {"band_gap_eV": 8.07, "gap_type": "direct, or nearly so", "valence_top_at": "Γ", "conduction_bottom_at": "Γ", "least_direct_gap_eV": 8.07, "numerical_error_eV": 0.08, "quasiparticle_weight_at_valence_top": 0.8, "quasiparticle_weight_at_conduction_bottom": 0.86, "gap_between_the_same_states_in_r²SCAN_eV": 5.02, "gap_between_the_same_states_with_bare_exchange_eV": 15.1, "band_gap_with_spin_orbit_eV": 8.07, "least_direct_gap_with_spin_orbit_eV": 8.07}, "ground_state": {"method": "r²SCAN", "program": "dft", "energy_above_hull_meV_per_atom": 5, "band_gap_eV": 5.02, "magnetic_order": "none"}, "notes_on_the_results": {"notes": ["Other k-points, in another valley or along a flat band, lie so near an edge in energy that whether the gap is direct is too close to tell. Taken at face value, the valence band is 0.03 eV lower at the zone-boundary point k = (0, 0.5, 0) than at Γ.", "On 16 k-points, with the screening and the empty bands cut off at 100 eV, G₀W₀'s gap is an unconverged 7.68 eV. Extrapolating the mesh, from 8 and 16 points, changes that by −0.01 eV. Extrapolating the basis, by runs with harder PAW files and cutoffs of up to 260 eV on a coarser mesh, and by a remainder that is fitted to higher cutoffs in small cells, changes it by +0.40 eV. The numerical error is about ±0.08 eV, mostly from the basis.", "Leaving out phonons usually makes so wide a gap wider than the real one, but G₀W₀ itself can fall short here, and the two errors then partly cancel: against measured gaps with the phonons' narrowing removed, G₀W₀ from r²SCAN was 0.3 eV too narrow in MgO and 0.9 in LiF.", "Spin–orbit coupling changes r²SCAN's gap by under 0.02 eV."]}, "run_times": {"this_property": ["G₀W₀@r²SCAN quasiparticle energies with their ground state, 4 runs (32 atoms): from 36 s (2 k-points, 907 bands, 100 eV screening cutoff) to 2.7 min (8 k-points, 907 bands, 100 eV screening cutoff) on 4 vCPUs (Intel Xeon), summing to 6.0 min.", "G₀W₀@r²SCAN quasiparticle energies with their ground state, 2 runs (32 atoms): 1.8 min (16 k-points, 907 bands, 100 eV screening cutoff) and 2.2 min (2 k-points, 3,522 bands, 260 eV screening cutoff) on 16 vCPUs (Intel Xeon).", "r²SCAN single point with band energies, 2 runs (32 atoms, 36 k-points): 21 s (bands at 2 k-points) and 29 s (bands at 1 k-point) on 4 vCPUs (Intel Xeon).", "r²SCAN+SOC single point with band energies (32 atoms, 36 k-points, with a search for the band edges over many further k-points): 34 s on 16 vCPUs (Intel Xeon).", "Together these used 1.7 vCPU-hours."]}}